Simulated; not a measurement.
{"formula": "HgSn4Br8", "space_group": "C2/m", "property": "Mössbauer parameters", "of": {"nucleus": "119Sn"}, "method": {"name": "r²SCAN+rVV10", "program": "dft", "known_error": "In our tests its isomer shifts missed 27 measured ones by 0.12 mm/s on average, and its splittings were typically a quarter off, and too large for tin(II)."}, "notes": ["The parameters are for atoms at rest. Velocities are for the γ ray of 23.87 keV. The splitting has the sign of eQVzz, for the excited level's tabulated quadrupole moment Q of −132 mb (Stone, IAEA, INDC(NDS)-0833, 2021). A site's number counts its element's sites in the structure's order.", "The isomer shift is against CaSnO₃ or SnO₂, from the density at the nucleus by a straight line that is fitted to the measured shifts of 27 sites. How well it ranks similar crystals hasn't been tested.", "Spin–orbit coupling is left out, which can move the gradients at and beside Hg and Sn. In our tests it moved some heavy elements' by next to nothing, and Bi's in Bi₂Se₃ by over half.", "The remaining notes are on the crystal's structure and ground state.", "The gap of a halide in r²SCAN+rVV10 is typically 25 to 35% too narrow, by our tests."], "caution": "The crystal's structure or ground state is in some doubt; see the notes after the results.", "structure": {"cell": {"a": 19.804, "b": 4.254, "c": 12.074, "beta": 118.66}, "sites": [["Hg", "2a", 0, 0, 0], ["Sn", "4i", 0.1331, 0, 0.3857], ["Sn", "4i", 0.3146, 0, 0.1858], ["Br", "4i", 0.0768, 0, 0.7505], ["Br", "4i", 0.3163, 0, 0.9604], ["Br", "4i", 0.2541, 0, 0.6295], ["Br", "4i", 0.4172, 0, 0.52]], "relaxed_in": "r²SCAN+rVV10", "starting_structure": "a calculated one from the Alexandria database"}, "values": {"sites": {"Sn1": {"isomer_shift_mm_per_s": 3.81, "quadrupole_splitting_mm_per_s": 0.74, "Vzz_1e21_V_per_m2": -8.13, "asymmetry": 0.77, "Vzz_axis": "at 30° to its shortest bond (to Br)"}, "Sn2": {"isomer_shift_mm_per_s": 3.94, "quadrupole_splitting_mm_per_s": 0.67, "Vzz_1e21_V_per_m2": -7.95, "asymmetry": 0.33, "Vzz_axis": "at 22° to its shortest bond (to Br)"}}, "mean_isomer_shift_mm_per_s": 3.87}, "ground_state": {"method": "r²SCAN+rVV10", "program": "dft", "energy_above_hull_meV_per_atom": 65, "magnetic_order": "none"}, "notes_on_the_results": {"notes": ["By Löwdin's projections, Sn1's valence shell holds 1.92 s and 1.52 p electrons, of which the p orbital along the axis of Vzz holds 0.57 electrons, and the two across it 0.48 each on average; Sn2's valence shell holds 1.93 s and 1.50 p electrons, of which the p orbital along the axis of Vzz holds 0.55 electrons, and the two across it 0.48 each on average. These counts move charge from anions to cations, so they compare only between sites with like neighbours, and to about 0.03 electron. In our tests an imbalance of under 0.2 electron followed the gradient poorly. In a few test crystals an s electron was worth about +3.6 mm/s of shift, and a p electron −0.4.", "The remaining notes are on the crystal's structure and ground state.", "The crystal's relaxation moved far from the starting structure."]}, "run_times": {"this_property": ["r²SCAN+rVV10 single point with electric field gradients (13 atoms, 108 k-points): 16 s on 16 vCPUs (Intel Xeon).", "r²SCAN+rVV10 single point (13 atoms, 108 k-points): 19 s on 16 vCPUs (Intel Xeon).", "Together these used 9.3 vCPU-minutes."]}}